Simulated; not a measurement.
{"formula": "BaAlNbO5", "space_group": "C2/c", "property": "band gap under pressure", "method": {"name": "r²SCAN, from cells of slightly less and more volume with the shape and atoms relaxed, at 0 K", "program": "dft", "known_error": "In our tests of r²SCAN on nine mostly stiff crystals without moments, the gap's dE/d ln V was on average 1.0 eV from the measured one and its dE/dP 7 meV per GPa, though a soft crystal's error per GPa can be many times that."}, "notes": ["The remaining notes are on the crystal's structure and ground state.", "In a wide-gap oxide of Ti, V, Nb, Ta, Mo or W, the gap in r²SCAN is typically 0 to 15% below the measured edge of absorption, by our tests."], "caution": "Some of these results are doubtful; see the notes after them.", "values": {"gap_slope_with_pressure_meV_per_GPa": 25.9, "gap_slope_with_log_volume_eV": -3.29, "least_direct_gap_slope_with_log_volume_eV": -3.15, "hydrostatic_bulk_modulus_GPa": 127}, "structure": {"cell": {"a": 7.042, "b": 9.358, "c": 7.524, "beta": 114.39}, "sites": [["Ba", "4e", 0, 0.3321, 0.25], ["Al", "4e", 0, 0.6898, 0.25], ["Nb", "4a", 0, 0, 0], ["O", "4e", 0, 0.0556, 0.25], ["O", "8f", 0.0856, 0.1989, 0.605], ["O", "8f", 0.204, 0.4281, 0.8987]], "relaxed_in": "r²SCAN", "starting_structure": "a guess, made by putting other elements into a known structure and scaling its cell"}, "ground_state": {"method": "r²SCAN", "program": "dft", "energy_above_hull_meV_per_atom": 56, "band_gap_eV": 3.47, "magnetic_order": "none"}, "notes_on_the_results": {"notes": ["With 2% less and more volume (steps of 0.02 in ln V), and the shape and atoms relaxed, the pressure changes by +2.61 and −2.47 GPa, which is a bulk modulus of 127 GPa. Each 1% of volume changes a by 0.56%, b by 0.25% and c by 0.39%, and the angles too.", "The r²SCAN gap changes by +64 meV when squeezed and by −67 meV when stretched, so dE/d ln V is −3.29 eV and dE/dP is 25.9 meV per GPa.", "The least direct gap changes by +61 meV when squeezed and by −65 meV when stretched, so its dE/d ln V is −3.15 eV and its dE/dP is 24.8 meV per GPa.", "In this method a strain lowers the structure's energy, so it is mechanically unstable, and these results are for it with its symmetry kept."]}, "run_times": {"this_property": ["r²SCAN relaxation in a fixed cell, 7 runs (16 atoms, 180 k-points): from 11 s (2 steps) to 20 s (5 steps) on 16 vCPUs (AMD EPYC), summing to 1.9 min.", "r²SCAN single point with band energies, 3 runs (16 atoms, 45 k-points, bands at 60 k-points): 7 to 9 s each on 16 vCPUs (AMD EPYC), summing to 24 s.", "Together these used 37 vCPU-minutes."]}}